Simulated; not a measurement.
{"formula": "NaMnPdO4", "space_group": "Imma", "property": "magnetic ordering temperature, exchange couplings and magnons", "method": {"name": "r²SCAN linear response, with a classical Monte Carlo", "program": "The DFT code and UppASD 6.0.2"}, "notes": ["These values belong to the calculated collinear order, which may well not be the real one, and another order would have others.", "The spins are turned slightly, with all the electrons free to relax, and the energy is mapped on E = −Σ J e·e over pairs of unit vectors, so a positive J favours parallel spins.", "The magnons are from linear spin-wave theory without anisotropy.", "The response leaves out the U with which the crystal was relaxed.", "The Curie–Weiss temperature is much rougher than an ordering temperature, and can have the wrong sign where couplings compete.", "A coupling's neighbours are the number of such pairs that an atom of its first site has, on average.", "With the same couplings, quantum spins S would have mean-field and Curie–Weiss temperatures (S + 1)/S times as large as these classical ones.", "The remaining notes are on the crystal's structure and ground state.", "In our tests on oxides, the gap in r²SCAN with a U missed measured ones by 0.5 eV on average, and was about as often too wide as too narrow.", "r²SCAN+U can choose the wrong magnetic order, or give one to a crystal that really has none."], "caution": "Some of these results are doubtful; see the notes after them.", "values": {"neel_temperature_K": null, "mean_field_temperature_K": 169, "curie_weiss_temperature_K": -166, "model_keeps_the_order": true, "magnon_bandwidth_meV": 22, "fastest_magnon_speed_km_per_s": 9.8, "slowest_magnon_speed_km_per_s": 1.2, "mean_spins_with_what_they_induce_μB": {"Mn": 3.96}, "chief_couplings": [{"pair": "Mn–Mn", "distance_Å": 2.95, "neighbours": 2, "spins": "opposed", "J_meV": -21.5}, {"pair": "Mn–Mn", "distance_Å": 5.5, "neighbours": 4, "spins": "opposed", "J_meV": -0.05}, {"pair": "Mn–Mn", "distance_Å": 6.24, "neighbours": 4, "spins": "parallel", "J_meV": 0.19}, {"pair": "Mn–Mn", "distance_Å": 6.24, "neighbours": 4, "spins": "parallel", "J_meV": -0.05}]}, "structure": {"cell": {"a": 5.906, "b": 6.205, "c": 9.074}, "sites": [["Na", "4e", 0, 0.25, 0.6476], ["Mn", "4c", 0.25, 0.25, 0.25], ["Pd", "4a", 0, 0, 0], ["O", "8h", 0, 0.0447, 0.2216], ["O", "8i", 0.2173, 0.25, 0.0064]], "relaxed_in": "r²SCAN+U (U = 1.7 eV on Mn)", "starting_structure": "a calculated one from the Alexandria database"}, "ground_state": {"method": "r²SCAN+U", "program": "dft", "energy_above_hull_meV_per_atom": 73, "magnetic_order": "antiferromagnetic"}, "notes_on_the_results": {"notes": ["In this calculation it is an insulator, with a gap of 0.43 eV. That is judged on a k-mesh, between whose points so narrow a gap may close.", "All of one atom's couplings add up to: Mn +43.7 meV. In such a sum each counts as positive where it favours this order. The model fades them out between 7 and 14 Å, and each sum is of the faded ones, though the chief couplings are given whole. In the model, parallel spins lie 43 meV per spin above this order, with the structure held.", "In the model this order is stable against every small turn, so no spiral, canting or other order lies lower.", "In a classical Monte Carlo (UppASD) it orders at 31 K, against 169 K in mean field. Its couplings of over a twentieth of the strongest join the spins only into chains. The Monte Carlo's figure then rests on what little holds the order together, and on the shape of the sample that was simulated, so it isn't given as a value. Whether and where the real crystal orders would also depend on quantum fluctuations and on the anisotropy, which is left out.", "The response is on a k-mesh of 216 points, with a smearing of 0.05 eV.", "For Cr, Mn, Fe and Ni, r²SCAN's couplings are usually too strong (judging by Alaei et al., arXiv:2504.15764). Classical spins order too low, which partly hides that in the temperature."]}, "run_times": {"this_property": ["r²SCAN single point (14 atoms, 5×5×5 k-mesh, spin-polarised, light settings): 18 s on 16 vCPUs (Intel Xeon).", "r²SCAN single point with exchange couplings (14 atoms, 6×6×6 k-mesh, spin-polarised): 2.0 min on 16 vCPUs (Intel Xeon).", "UppASD, classical Heisenberg Monte Carlo temperature scan with the model's ground state and spin waves (2 spins and 138 couplings per cell, supercells of some thousands of spins): 83 s on 2 vCPUs (AMD EPYC).", "Together these used 40 vCPU-minutes."]}}